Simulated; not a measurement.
{"reaction": "GaBr3(NCMe) → GaBr3 + MeCN", "what": "Loss of NCMe from (acetonitrile)tribromogallium as a neutral molecule, in the gas", "ligands": {"NCMe": "acetonitrile"}, "about": "Each species is calculated as one uncharged molecule in vacuum, in its lowest form found, whatever its form in a real solid, liquid or vapour. Molecules are chosen to fill series, and some have never been made.", "series": ["Loss of NCMe from MBr3(NCMe) as a neutral molecule, in the gas", "Loss of L from GaBr3L as a neutral molecule, in the gas", "Loss of NCMe from Ga(NCMe)Z3 as a neutral molecule, in the gas"], "method": {"program": "The DFT code, in Gaussian basis sets, with all electrons and scalar relativity (X2C).", "structures": "Shapes, conformers and spins were searched with the learned potential OrbMol-v2. The lowest few of each spin were then relaxed in PBE0-D3(BJ), which also gave the harmonic vibrations. That used x2c-TZVPPall on C and H, and the energies' basis on other atoms.", "energies": "Single points on those structures, each with a search for lower electronic states, in x2c-TZVPPall (quadruple zeta from K on) with added diffuse functions, and with no counterpoise correction. Open shells are unrestricted, and so is a singlet where that lowers it. Each species has the spin that is lowest in ωB97M-V, which is the main method. ωB97M(2) is a double hybrid.", "CCSD(T)": "On restricted Hartree–Fock orbitals, in x2c-TZVPPall, plus MP2's change on going to x2c-QZVPPall with added diffuse functions. Hf to Hg instead have cc-pwCVTZ-PP and cc-pwCVQZ-PP, with core potentials. The valence is correlated, with any shells just under it, and the rest is frozen. It isn't extrapolated to a complete basis.", "thermal_terms": "An ideal gas at 1 bar, of rigid rotors with PBE0-D3(BJ)'s unscaled harmonic vibrations. The entropy of modes under about 100 cm⁻¹ is damped by Grimme's formula. Only one conformer counts, so entropies and free energies of floppy molecules are rough. All the methods share these terms, and the spin–orbit shift.", "charges_and_bond_orders": "Intrinsic charges and spin populations come from the DFT code's own form of intrinsic atomic orbitals, and bond orders are Wiberg–Mayer indices in similar orbitals.", "spin_orbit_coupling": "Only degenerate radicals' first-order lowering is counted, from their PBE0 orbitals, or for a free atom from the DFT code's built-in PBE atom."}, "check_against_measurements": "On 25 measured binding enthalpies of neutral ligands (mostly CO on transition metals, and amines and ethers on group 13), ωB97M-V is off by a mean of 13 kJ/mol (12%), and misses the marks that were set beforehand. Its changes between like molecules are 52% off, and 23 of the 27 clear ones have the right sign. The other methods' mean errors are PBE0-D3(BJ) 14% (a miss), r²SCAN-D4 17% (a miss), ωB97M(2) 27% (a miss), CCSD(T) 9.9% on 18. CCSD(T)'s leaves out 2 cases with a free Cu atom or opposed spins, withheld by a rule made after this check showed that such values can be far off.", "check_of_the_search": "Of 139 random reactions that were searched again, with 2.5 times the effort and other random starts, 0 of 263 species and 2 of 32 saddles came out over 4 kJ/mol lower. The largest fall in a barrier was 41 kJ/mol (13%). The reaction enthalpies moved by a mean of 0.1 kJ/mol (0.04%). That leaves out 1 whose repeat hadn't ended.", "products_less_reactants": {"enthalpy_at_298_K_kJ_per_mol": {"ωB97M-V": 76.4, "PBE0-D3(BJ)": 76.9, "r²SCAN-D4": 78.5, "ωB97M(2)": 79.4, "CCSD(T)": 78.4}, "agreement": "The 5 values agree on its sign. They span 3 kJ/mol, or 4% of ωB97M-V's.", "its_parts_kJ_per_mol": {"ωB97M-V electronic energy": 82.2, "spin–orbit shift": 0.0, "PBE0-D3(BJ) zero-point energy": -4.1, "heating to 298 K": -1.7}, "PBE0-D3(BJ)_entropy_at_298_K_J_per_mol_K": 138, "ωB97M-V_Gibbs_energy_at_1_bar_kJ_per_mol": {"298 K": 35, "500 K": 4, "700 K": -26}, "D3(BJ)_dispersion's_part_of_PBE0's_value_kJ_per_mol": 9.8}, "the_broken_bond_in_PBE0-D3(BJ)": {"ligand": "NCMe", "distances_Å": {"Ga–N": 2.071}, "bond_order": 0.42, "relaxed_force_constant_N_per_m": 86, "ligand's_intrinsic_charge_e": 0.27, "ligand's_Bader_charge_e": 0.1, "electronic_energy_to_part_the_unrelaxed_fragments_kJ_per_mol": 105, "their_relaxation_afterwards_kJ_per_mol": {"the rest": -22, "the ligand": -1}}, "ceilings_on_the_rate": {"method": "A rough ceiling, as no path was searched: the equilibrium constant, times the rate at which the two products would rejoin if every collision of hard spheres 5 Å across did so, and at most kT/h. A barrier to rejoining, a change of spin or the need to line up makes the real rate lower, perhaps by powers of ten. It's the forward rate alone, in the high-pressure limit, so a small molecule at a reactor's pressure can be far slower, and a surface far faster. The rates aren't checked against measurements, and an error of 10 kJ/mol changes one 8-fold at 300 °C. The methods share their entropies, whose error can be tenfold too, and isn't in the spread.", "200 °C": {"log10_of_the_rate_per_s": {"ωB97M-V": 8.9, "PBE0-D3(BJ)": 8.8, "r²SCAN-D4": 8.6, "ωB97M(2)": 8.5, "CCSD(T)": 8.6}, "spread_across_methods_in_powers_of_ten": 0.3, "in_ωB97M-V": {"set_by": "the products' parting", "ΔH_kJ_per_mol": 74, "log10_of_the_prefactor_of_exp(−ΔH/RT)_per_s": 17.0}}, "300 °C": {"log10_of_the_rate_per_s": {"ωB97M-V": 10.4, "PBE0-D3(BJ)": 10.3, "r²SCAN-D4": 10.2, "ωB97M(2)": 10.1, "CCSD(T)": 10.2}, "spread_across_methods_in_powers_of_ten": 0.3, "in_ωB97M-V": {"set_by": "the products' parting", "ΔH_kJ_per_mol": 72, "log10_of_the_prefactor_of_exp(−ΔH/RT)_per_s": 16.9}}, "400 °C": {"log10_of_the_rate_per_s": {"ωB97M-V": 11.4, "PBE0-D3(BJ)": 11.4, "r²SCAN-D4": 11.2, "ωB97M(2)": 11.2, "CCSD(T)": 11.3}, "spread_across_methods_in_powers_of_ten": 0.2, "in_ωB97M-V": {"set_by": "the products' parting", "ΔH_kJ_per_mol": 70, "log10_of_the_prefactor_of_exp(−ΔH/RT)_per_s": 16.9}}}, "species": [{"species": "GaBr3(NCMe)", "name": "(acetonitrile)tribromogallium", "formula": "C2H3Br3GaN", "spin": "singlet", "starts_relaxed": {"by the learned potential": 40, "by DFT, until clearly higher": 1}, "in_PBE0-D3(BJ)": {"bonds_to_the_centre": [{"ligand": "Br", "count": 3, "distances_Å": {"Ga–Br": 2.289}, "bond_order": 0.93, "relaxed_force_constant_N_per_m": 189, "ligand's_intrinsic_charge_e": -0.29}, {"ligand": "NCMe", "count": 1, "distances_Å": {"Ga–N": 2.071}, "bond_order": 0.42, "relaxed_force_constant_N_per_m": 86, "ligand's_intrinsic_charge_e": 0.27}], "angles_degrees": {"Br–Ga–Br": [117], "Br–Ga–N": [100, 101]}, "centre's_charge_e": {"intrinsic": 0.6, "Bader": 1.52}, "dipole_moment_D": 9.29, "highest_filled_level_eV": -7.68, "orbital_gap_eV": 6.45, "zero_point_energy_kJ_per_mol": 130.5, "entropy_at_298_K_J_per_mol_K": 459, "strongest_harmonic_infrared_bands_[cm⁻¹,km/mol]": [[168, 10], [234, 33], [322, 130], [1452, 28], [2445, 126]], "atoms_Å": "Ga 0.000 0.000 0.000; Br -0.593 -1.524 1.602; Br -1.689 1.241 -0.920; Br 2.021 1.044 0.268; C 1.017 -2.849 -3.535; C 0.696 -1.967 -2.443; N 0.442 -1.267 -1.577; H 0.364 -2.635 -4.381; H 0.877 -3.883 -3.221; H 2.055 -2.697 -3.831"}}, {"species": "GaBr3", "name": "gallium tribromide", "formula": "Br3Ga", "spin": "singlet", "starts_relaxed": {"by the learned potential": 16, "by DFT, until clearly higher": 3}, "in_PBE0-D3(BJ)": {"bonds_to_the_centre": [{"ligand": "Br", "count": 3, "distances_Å": {"Ga–Br": 2.251}, "bond_order": 1.05, "relaxed_force_constant_N_per_m": 221, "ligand's_intrinsic_charge_e": -0.2}], "angles_degrees": {"Br–Ga–Br": [120]}, "centre's_charge_e": {"intrinsic": 0.61, "Bader": 1.4}, "dipole_moment_D": 0.0, "highest_filled_level_eV": -8.67, "orbital_gap_eV": 6.29, "zero_point_energy_kJ_per_mol": 7.2, "entropy_at_298_K_J_per_mol_K": 355, "strongest_harmonic_infrared_bands_[cm⁻¹,km/mol]": [[111, 4], [349, 129]], "atoms_Å": "Ga 0.000 0.000 0.000; Br 0.598 -1.378 -1.676; Br -0.030 2.226 -0.329; Br -0.569 -0.849 2.005"}}, {"species": "MeCN", "name": "acetonitrile", "formula": "C2H3N", "smiles": "CC#N", "spin": "singlet"}], "run_times": ["search over shapes, conformers and spins, with the learned potential OrbMol-v2, 3 runs (4 to 10 atoms): 12 to 61 s each on 4 vCPUs (AMD EPYC, Intel Xeon).", "PBE0-D3(BJ) relaxations and vibrations, in the DFT code (10 atoms): 342 s on 8 vCPUs (AMD EPYC).", "single points in four functionals, with PBE0's charges and bond orders, in the DFT code (10 atoms): 135 s on 8 vCPUs (AMD EPYC).", "PBE0-D3(BJ) relaxations and vibrations, in the DFT code, 2 runs (4 to 6 atoms): 22 to 244 s each on 4 vCPUs (AMD EPYC).", "single points in four functionals, with PBE0's charges and bond orders, in the DFT code, 2 runs (4 to 6 atoms): 14 to 42 s each on 4 vCPUs (AMD EPYC).", "CCSD(T) in a triple-zeta basis, and MP2 in a quadruple-zeta one, in the DFT code, 2 runs (4 to 10 atoms): 26 to 235 s each on 16 vCPUs (AMD EPYC).", "CCSD(T) in a triple-zeta basis, and MP2 in a quadruple-zeta one, in the DFT code (6 atoms): 6 s on 4 vCPUs (AMD EPYC).", "PBE0-D3(BJ) single points of the two unrelaxed fragments, in the DFT code (4 atoms): 17 s on 4 vCPUs (AMD EPYC)."]}